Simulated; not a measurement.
{"formula": "Cs3SnS3", "space_group": "C2/c", "property": "Mössbauer parameters", "of": {"nucleus": "119Sn"}, "method": {"name": "r²SCAN+rVV10", "program": "dft", "known_error": "In our tests its isomer shifts missed 27 measured ones by 0.12 mm/s on average, and its splittings were typically a quarter off, and too large for tin(II)."}, "notes": ["The parameters are for atoms at rest. Velocities are for the γ ray of 23.87 keV. The splitting has the sign of eQVzz, for the excited level's tabulated quadrupole moment Q of −132 mb (Stone, IAEA, INDC(NDS)-0833, 2021).", "The isomer shift is against CaSnO₃ or SnO₂, from the density at the nucleus by a straight line that is fitted to the measured shifts of 27 sites. How well it ranks similar crystals hasn't been tested.", "Spin–orbit coupling is left out, which can move the gradients at and beside Sn. In our tests it moved some heavy elements' by next to nothing, and Bi's in Bi₂Se₃ by over half.", "The remaining notes are on the crystal's structure and ground state.", "The gap in r²SCAN+rVV10 is typically 20 to 30% too narrow, by our tests."], "caution": "The crystal's structure or ground state is in some doubt; see the notes after the results.", "structure": {"cell": {"a": 16.356, "b": 13.026, "c": 9.387, "beta": 97.01}, "sites": [["Cs", "4e", 0, 0.078, 0.25], ["Cs", "4e", 0, 0.4039, 0.25], ["Cs", "8f", 0.0976, 0.3081, 0.6285], ["Cs", "8f", 0.216, 0.0317, 0.6725], ["Sn", "8f", 0.1709, 0.2596, 0.047], ["S", "8f", 0.0801, 0.1349, 0.9252], ["S", "8f", 0.1196, 0.4297, 0.9808], ["S", "8f", 0.1793, 0.2316, 0.3031]], "relaxed_in": "r²SCAN+rVV10", "starting_structure": "a guess, made by putting other elements into another crystal's structure, and relaxing or resizing it with learned potentials"}, "values": {"sites": {"Sn": {"isomer_shift_mm_per_s": 1.52, "quadrupole_splitting_mm_per_s": 0.37, "Vzz_1e21_V_per_m2": -4.26, "asymmetry": 0.5, "Vzz_axis": "at 56° to its shortest bond (to S)"}}}, "ground_state": {"method": "r²SCAN+rVV10", "program": "dft", "energy_above_hull_meV_per_atom": 0, "magnetic_order": "none"}, "notes_on_the_results": {"notes": ["By Löwdin's projections, Sn's valence shell holds 1.21 s and 2.15 p electrons, of which the p orbital along the axis of Vzz holds 0.81 electrons, and the two across it 0.67 each on average. These counts move charge from anions to cations, so they compare only between sites with like neighbours, and to about 0.03 electron. In our tests an imbalance of under 0.2 electron followed the gradient poorly. In a few test crystals an s electron was worth about +3.6 mm/s of shift, and a p electron −0.4.", "The remaining notes are on the crystal's structure and ground state.", "The crystal's relaxation moved far from the starting structure."]}, "run_times": {"this_property": ["r²SCAN+rVV10 single point with electric field gradients (28 atoms, 48 k-points): 25 s on 16 vCPUs (Intel Xeon).", "r²SCAN+rVV10 single point (28 atoms, 48 k-points): 48 s on 16 vCPUs (Intel Xeon).", "Together these used 19 vCPU-minutes."]}}